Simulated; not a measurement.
{"formula": "BaNb3O7N", "space_group": "Cm", "property": "spin–orbit splittings at the band edges", "method": {"name": "r²SCAN with spin–orbit coupling", "program": "dft", "known_error": "In our tests on 11 semiconductors with no atom heavier than tellurium, r²SCAN's split-off energies were typically 5% under the measured ones (in Carrier and Wei, arXiv:cond-mat/0403409), while its gaps are usually too narrow, and its spin splittings have had only one test against measurement (Sakano et al., arXiv:1205.3005)."}, "notes": ["The bands, and so the gap, were made self-consistent with spin–orbit coupling, with no atom moved.", "Coordinates of k are in the reciprocal axes of the conventional cell.", "The remaining notes are on the crystal's structure and ground state.", "The gap in r²SCAN is typically 20 to 30% too narrow, by our tests."], "caution": "The crystal's structure or ground state is in some doubt; see the notes after the results.", "values": {"r²SCAN_gap_without_the_coupling_eV": 1.37, "r²SCAN_gap_with_the_coupling_eV": 1.37, "valence_top_at": "near k = (0, 0.22, 0)", "conduction_bottom_at": "Γ", "valence_spin_splitting_meV": 8, "conduction_spin_splitting_meV": 0, "conduction_spin_splitting_coefficient_α_eV_Å": "under 0.05"}, "structure": {"cell": {"a": 20.93, "b": 3.834, "c": 8.969, "beta": 89.1}, "sites": [["Ba", "2a", 0, 0, 0], ["Ba", "2a", 0.0264, 0, 0.5388], ["Nb", "2a", 0.2463, 0, 1.0236], ["Nb", "2a", 0.3779, 0, 0.3207], ["Nb", "2a", 0.3712, 0, 0.7051], ["Nb", "2a", 0.6373, 0, 0.8298], ["Nb", "2a", 0.6406, 0, 0.2257], ["Nb", "2a", 0.7634, 0, 0.5245], ["O", "2a", 0.1626, 0, 0.1896], ["O", "2a", 0.1595, 0, 0.8846], ["O", "2a", 0.2971, 0, 0.5164], ["O", "2a", 0.308, 0, 0.1709], ["O", "2a", 0.2976, 0, 0.8586], ["O", "2a", 0.4253, 0, 0.5221], ["O", "2a", 0.4321, 0, 0.8414], ["O", "2a", 0.4461, 0, 0.1984], ["O", "2a", 0.5782, 0, 0.3655], ["O", "2a", 0.5891, 0, 0.0487], ["O", "2a", 0.7181, 0, 0.3483], ["O", "2a", 0.7224, 0, 0.0327], ["O", "2a", 0.8504, 0, 0.677], ["O", "2a", 0.8628, 0, 0.3528], ["N", "2a", 0.5628, 0, 0.7371], ["N", "2a", 0.7026, 0, 0.6639]], "relaxed_in": "r²SCAN", "starting_structure": "a calculated one from the Materials Project"}, "ground_state": {"method": "r²SCAN", "program": "dft", "energy_above_hull_meV_per_atom": 102, "magnetic_order": "none"}, "notes_on_the_results": {"notes": ["Without the coupling, neither edge is a threefold level that lies clear of the other bands, so no split-off energy is given.", "Spins at the valence edge: the band's two branches lie 8.3 meV apart. The edge is a valley away from the k-points at which time reversal makes them meet, so it has no linear coefficient.", "Spins at the conduction edge: the band's two branches lie within 1 meV of each other. Near Γ they have no splitting that is linear in k, or one with a coefficient under 0.05 eV Å. The fit gives about 0.039, which is too small to be resolved here.", "The remaining notes are on the crystal's structure and ground state.", "The crystal's relaxation moved far from the starting structure.", "Another structure of this formula, one from the Materials Project in space group Cm too but with its atoms arranged differently, lies 17 meV per atom below the crystal."]}, "run_times": {"this_property": ["r²SCAN+SOC single point with band energies (24 atoms, 36 k-points, with a search for the band edges over many further k-points): 76 s on 16 vCPUs (AMD EPYC)."]}}